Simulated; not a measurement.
{"formula": "Rb3CaPb2Cl9", "space_group": "P-3m1", "property": "spin–orbit splittings at the band edges", "method": {"name": "r²SCAN with spin–orbit coupling", "program": "dft", "known_error": "In our tests on 11 semiconductors with no atom heavier than tellurium, r²SCAN's split-off energies were typically 5% under the measured ones (in Carrier and Wei, arXiv:cond-mat/0403409), while its gaps are usually too narrow, and its spin splittings have had only one test against measurement (Sakano et al., arXiv:1205.3005)."}, "notes": ["The bands, and so the gap, were made self-consistent with spin–orbit coupling, with no atom moved.", "The crystal has an inversion, which with time reversal keeps every level twofold, so no band's spins are split.", "The remaining notes are on the crystal's structure and ground state.", "Without spin–orbit coupling, the gap in r²SCAN+rVV10 of a halide of Tl or Pb is typically about 10% too narrow.", "With spin–orbit coupling a gap in r²SCAN+rVV10 is usually too narrow, so it needn't be nearer the real one than the gap without."], "structure": {"cell": {"a": 7.782, "c": 9.65}, "sites": [["Rb", "1a", 0, 0, 0], ["Rb", "2d", "1/3", "2/3", 0.3546], ["Ca", "1b", 0, 0, 0.5], ["Pb", "2d", "1/3", "2/3", 0.8287], ["Cl", "3e", 0.5, 0, 0], ["Cl", "6i", 0.1629, 0.8371, 0.6576]], "relaxed_in": "r²SCAN+rVV10", "starting_structure": "a calculated one from the Alexandria database"}, "values": {"r²SCAN_gap_without_the_coupling_eV": 3.82, "r²SCAN_gap_with_the_coupling_eV": 2.76, "valence_top_at": "Γ", "conduction_bottom_at": "Γ", "valence_spin_splitting_meV": 0, "valence_spin_splitting_coefficient_α_eV_Å": 0, "conduction_spin_splitting_meV": 0, "conduction_spin_splitting_coefficient_α_eV_Å": 0}, "ground_state": {"method": "r²SCAN+rVV10", "program": "dft", "energy_above_hull_meV_per_atom": 74, "magnetic_order": "none"}, "notes_on_the_results": {"notes": ["Without the coupling, the conduction edge at Γ has three levels within 162 meV. With it, the second pair of levels there lies 1.41 eV higher than the first, and the third 1.62 eV higher. The closest fit to one threefold level has a split-off energy of 1.51 eV. That doesn't count as a value, since without the coupling another level lies 403 meV higher, and the coupling here may be strong enough to mingle the two.", "Without the coupling, the valence edge isn't a threefold level that lies clear of the other bands, so it gets no split-off energy."]}, "run_times": {"this_property": ["r²SCAN single point, 2 runs (15 atoms): 12 s (18 k-points) and 25 s (100 k-points) on 4 vCPUs (Intel Xeon).", "r²SCAN single point with band energies (15 atoms, 18 k-points, bands at 44 k-points): 13 s on 16 vCPUs (Intel Xeon).", "r²SCAN single point with band energies (15 atoms, 18 k-points, bands at 3 k-points): 14 s on 4 vCPUs (Intel Xeon).", "r²SCAN+SOC single point with band energies (15 atoms, 18 k-points, with a search for the band edges over many further k-points): 12 s on 16 vCPUs (Intel Xeon).", "Together these used 10 vCPU-minutes."]}}